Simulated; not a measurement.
{"formula": "ScPt2Si", "space_group": "Cmcm", "property": "shifts of the vibrations at Γ with pressure", "method": {"name": "harmonic modes at Γ, from force constants by perturbation theory in r²SCAN, in cells with 2% less and more volume, with the shape and atoms relaxed", "program": "The DFT code, with our own scripts for the modes and their slopes", "known_error": "In our only test on a metal, Sb, the slope was nearly twice the measured one, while in 14 insulators without moments, half of 62 measured slopes, all under 10 cm⁻¹ per GPa, were met within 0.4."}, "notes": ["A Grüneisen parameter is −d ln ν/d ln V, and a slope is that times the frequency over the bulk modulus, both at zero pressure and 0 K.", "In our tests, two codes' Grüneisen parameters differed by up to 0.15 for lines above 170 cm⁻¹, and mostly by up to 0.4 for those from 90 to 150, and none under 90 was compared. For a line near 90 cm⁻¹ that pressure softens fast, they were −5.9 and −4.4.", "In our tests on 20 non-magnetic metals in r²SCAN, 1.5 times the k-points along each axis changed the highest line's Grüneisen parameter by 3% or less in 18, and by 10 and 14% in the other two.", "The k-points can move a metal's low modes far: in our tests a denser mesh raised one by half in one metal, and made a large imaginary one real in another.", "The values leave out spin–orbit coupling."], "caution": "Some of these results are doubtful; see the notes after them.", "values": {"highest_mode_slope_cm-1_per_GPa": 3.4, "highest_mode_gruneisen_parameter": 1.57, "least_gruneisen_parameter_of_modes_from_50_cm-1": 1.45, "modes": [{"frequency_cm-1": 71, "symmetry": "B1u", "allowed_in": "infrared", "gruneisen_parameter": 2.1, "slope_cm-1_per_GPa": 0.8, "kinetic_energy_and_motion": "Pt 100%"}, {"frequency_cm-1": 73, "symmetry": "Au", "allowed_in": "neither Raman nor infrared", "gruneisen_parameter": 3.7, "slope_cm-1_per_GPa": 1.4, "kinetic_energy_and_motion": "Pt 100%"}, {"frequency_cm-1": 79, "symmetry": "B3g", "allowed_in": "Raman", "gruneisen_parameter": 4.0, "slope_cm-1_per_GPa": 1.7, "kinetic_energy_and_motion": "Pt 100%"}, {"frequency_cm-1": 93, "symmetry": "B1g", "allowed_in": "Raman", "gruneisen_parameter": 2.2, "slope_cm-1_per_GPa": 1.1, "kinetic_energy_and_motion": "Pt 97%"}, {"frequency_cm-1": 99, "symmetry": "B2g", "allowed_in": "Raman", "gruneisen_parameter": 2.9, "slope_cm-1_per_GPa": 1.6, "kinetic_energy_and_motion": "Pt 100%"}, {"frequency_cm-1": 136, "symmetry": "B3g", "allowed_in": "Raman", "gruneisen_parameter": 2.2, "slope_cm-1_per_GPa": 1.6, "kinetic_energy_and_motion": "Pt 88%"}, {"frequency_cm-1": 142, "symmetry": "Ag", "allowed_in": "Raman", "gruneisen_parameter": 1.7, "slope_cm-1_per_GPa": 1.3, "kinetic_energy_and_motion": "Pt 80%"}, {"frequency_cm-1": 154, "symmetry": "Ag", "allowed_in": "Raman", "gruneisen_parameter": 2.6, "slope_cm-1_per_GPa": 2.1, "kinetic_energy_and_motion": "Pt 100%"}, {"frequency_cm-1": 158, "symmetry": "B1u", "allowed_in": "infrared", "gruneisen_parameter": 2.9, "slope_cm-1_per_GPa": 2.4, "kinetic_energy_and_motion": "Sc 90%"}, {"frequency_cm-1": 160, "symmetry": "B2u", "allowed_in": "infrared", "gruneisen_parameter": 1.9, "slope_cm-1_per_GPa": 1.6, "kinetic_energy_and_motion": "Pt 100%"}, {"frequency_cm-1": 173, "symmetry": "Ag", "allowed_in": "Raman", "gruneisen_parameter": 2.11, "slope_cm-1_per_GPa": 2.0, "kinetic_energy_and_motion": "Sc 62%, Si 19%, Pt 19%"}, {"frequency_cm-1": 174, "symmetry": "B2u", "allowed_in": "infrared", "gruneisen_parameter": 2.41, "slope_cm-1_per_GPa": 2.2, "kinetic_energy_and_motion": "Sc 67%, Si 18%, Pt 15%"}, {"frequency_cm-1": 185, "symmetry": "B1g", "allowed_in": "Raman", "gruneisen_parameter": 2.73, "slope_cm-1_per_GPa": 2.7, "kinetic_energy_and_motion": "Sc 97%"}, {"frequency_cm-1": 188, "symmetry": "B3u", "allowed_in": "infrared", "gruneisen_parameter": 2.87, "slope_cm-1_per_GPa": 2.9, "kinetic_energy_and_motion": "Sc 84%"}, {"frequency_cm-1": 208, "symmetry": "B3g", "allowed_in": "Raman", "gruneisen_parameter": 2.07, "slope_cm-1_per_GPa": 2.3, "kinetic_energy_and_motion": "Sc 85%"}, {"frequency_cm-1": 320, "symmetry": "B1u", "allowed_in": "infrared", "gruneisen_parameter": 2.1, "slope_cm-1_per_GPa": 3.6, "kinetic_energy_and_motion": "Si 93%; stretches Pt–Si"}, {"frequency_cm-1": 325, "symmetry": "B3u", "allowed_in": "infrared", "gruneisen_parameter": 2.15, "slope_cm-1_per_GPa": 3.7, "kinetic_energy_and_motion": "Si 91%; stretches Pt–Si"}, {"frequency_cm-1": 326, "symmetry": "B1g", "allowed_in": "Raman", "gruneisen_parameter": 2.13, "slope_cm-1_per_GPa": 3.7, "kinetic_energy_and_motion": "Si 96%; stretches Pt–Si"}, {"frequency_cm-1": 370, "symmetry": "Ag", "allowed_in": "Raman", "gruneisen_parameter": 1.69, "slope_cm-1_per_GPa": 3.4, "kinetic_energy_and_motion": "Si 70%, Sc 28%; stretches Pt–Si"}, {"frequency_cm-1": 400, "symmetry": "B2u", "allowed_in": "infrared", "gruneisen_parameter": 1.45, "slope_cm-1_per_GPa": 3.1, "kinetic_energy_and_motion": "Si 76%, Sc 24%; stretches Pt–Si"}, {"frequency_cm-1": 403, "symmetry": "B3g", "allowed_in": "Raman", "gruneisen_parameter": 1.57, "slope_cm-1_per_GPa": 3.4, "kinetic_energy_and_motion": "Si 92%; stretches Pt–Si"}], "bulk_modulus_GPa": 187, "percent_change_of_axes_for_1_percent_of_volume": {"a": 0.36, "b": 0.4, "c": 0.24}}, "structure": {"cell": {"a": 3.705, "b": 9.834, "c": 6.971}, "sites": [["Sc", "4c", 0, 0.049, 0.25], ["Pt", "8f", 0, 0.361, 0.0481], ["Si", "4c", 0, 0.7677, 0.25]], "relaxed_in": "r²SCAN", "starting_structure": "a calculated one from the Materials Project"}, "ground_state": {"method": "r²SCAN", "program": "dft", "energy_above_hull_meV_per_atom": 0, "magnetic_order": "none"}, "notes_on_the_results": {"notes": ["If it's really a metal, free electrons largely hide the infrared lines.", "A separate calculation of its harmonic spectrum, by frozen waves, found no imaginary mode at its own wavevectors."]}, "run_times": {"this_property": ["r²SCAN relaxation in a fixed cell, 8 runs (8 atoms, 750 k-points): from 7 s (2 steps) to 16 s (4 steps) on 16 vCPUs (AMD EPYC), summing to 96 s.", "r²SCAN DFPT Γ-point phonons with their ground state, 3 runs (8 atoms, 750 k-points): 7.7 to 8.6 min each on 16 vCPUs (AMD EPYC), summing to 24 min.", "Together these used 6.9 vCPU-hours."]}}